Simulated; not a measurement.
{"formula": "RhZn13", "space_group": "C2/m", "property": "orbital make-up of the electronic states", "method": {"name": "r²SCAN, with Löwdin's projections of the states", "program": "our DFT code", "known_error": "In our tests on 61 crystals, our DFT code and VASP agreed within 0.05 eV on a centre and 1 point on a share nine times in ten, but another choice of orbitals often changes a share by 10 to 60% of itself, and typically moves a centre by 0.1 eV, or by 0.3 for an early metal's d and 0.7 for a metal's p."}, "notes": ["Our DFT code projects the states on free atoms' orbitals, made orthogonal by Löwdin's method, and our own script averages over energy, so counts and shares are approximate.", "A shell's centre is the mean energy of the middle 80% of its filled states, over all its element's atoms, and its marks are the means around their 10% and 90% points. Its count includes its share of the bonds, so a formally empty shell has one too.", "In our tests against measurement (in arXiv:1505.05245 and arXiv:2007.11150), r²SCAN put the d states of Zn and Cd 1.6 to 3.2 eV too high.", "Energies are from the Fermi level, and states are counted down to −12 eV, or −17 for Zn 3d. A shell may have gaps between its marks, so its centre is a mean and needn't be a level. Weight in a distant band can pull a mark far out, and the centre too.", "Densities of states are of both spins, and are converged to about 5%, except beside narrow peaks and in dips. Those at the Fermi level are averaged over about 0.1 eV, so beside a steep edge they take in its tail."], "caution": "Some of these results are doubtful; see the notes after them.", "values": {"filled_shells": {"Rh 4d": {"electrons_per_atom": 8.9, "centre_eV": -3.09, "lower_mark_eV": -5.7, "upper_mark_eV": -1.5}, "Zn 3d": {"electrons_per_atom": 10.0, "centre_eV": -7.96, "lower_mark_eV": -8.7, "upper_mark_eV": -7.4}}, "states_at_the_fermi_level_per_eV_per_atom": 0.2, "mean_states_per_eV_per_atom_in_ranges_from_the_fermi_level": {"−1.5 to 0 eV": 0.25, "−0.3 to 0 eV": 0.19, "0 to 0.3 eV": 0.21, "0 to 1.5 eV": 0.24}, "shares_at_the_fermi_level_percent": {"Rh 4d": 9, "Zn 3d": 2, "the rest": 89}, "states_at_the_fermi_level_per_eV_per_atom_of_its_element": {"Rh 4d": 0.24, "Zn 3d": 0.005}}, "structure": {"cell": {"a": 10.762, "b": 7.434, "c": 5.082, "beta": 101.08}, "sites": [["Rh", "2a", 0, 0, 0], ["Zn", "2c", 0, 0, 0.5], ["Zn", "4i", 0.2229, 0, 0.8637], ["Zn", "4i", 0.388, 0, 0.5697], ["Zn", "8j", 0.0799, 0.3042, 0.8237], ["Zn", "8j", 0.1798, 0.1815, 0.3022]], "relaxed_in": "r²SCAN", "starting_structure": "a calculated one from the Materials Project"}, "ground_state": {"method": "r²SCAN", "program": "our DFT code", "energy_above_hull_meV_per_atom": 0, "magnetic_order": "none"}, "notes_on_the_results": {"notes": ["Within 1.5 eV of the Fermi level the density of states, per eV and atom and averaged over about 0.1 eV, is highest (0.38) at −1.30 eV. Within 1.5 eV of the Fermi level it is lowest (0.18) at −0.25 eV.", "The rest of the states lies in shells that aren't named, such as most elements' outer s, or in no orbital, as between the atoms. At the Fermi level it is so large that the named shells are a poor description. Most metals' empty p shells aren't projected on, so their neighbours' counts and shares take in part of that weight."]}, "run_times": {"this_property": ["Our DFT code, r²SCAN single point with density of states (14 atoms, 252 k-points, 1,573-point k-mesh for the density of states): 36 s on 16 vCPUs (AMD EPYC)."]}}